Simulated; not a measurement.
{"series": "Ti adatoms on faces of Rh", "what_changes": "the face", "about": "These values are gathered from the members' own records, and the series may have further members that aren't given here. A pair of members is compared in the methods that have both. The methods disagree on it if two put it in opposite orders, each by more than any stated margin, and it's otherwise too close to tell if one is within that margin. Signs are counted likewise. A percentage is null where the mean size is within the margin. Agreement between methods doesn't show that they're right.", "quantities": [{"quantity": "barrier for hopping, in the easiest direction, in eV", "methods_and_checks": ["Plane-wave PAW in the DFT code. Sites and paths were searched on a learned potential that was corrected to each member's first method, and were converged in every semilocal one, while any hybrid's values are single points. A barrier for hopping is the highest saddle on the lowest route that was found from the adatom's lowest site to a copy of it, less that site's energy. On flat faces, mostly of metals, r²SCAN+rVV10's barriers have a median error of 26% against 87 measurements, which misses our mark of 20%."], "members": [{"member": "Rh(100)", "note": "Its own record lists a doubt.", "r²SCAN+rVV10": 0.715, "PBEsol": 0.726, "RPBE": 0.67}, {"member": "Rh(110)", "note": "Its own record lists a doubt, and the adatom is only metastable on the surface. A rearranged structure has an adsorption energy of -7.71 eV in PBEsol.", "PBEsol": 0.085, "r²SCAN+rVV10": 0.056, "RPBE": 0.067}, {"member": "Rh(111)", "note": "Its own record lists a doubt.", "PBEsol": 0.313, "r²SCAN+rVV10": 0.312, "RPBE": 0.282}], "agreement": {"margin": 0.02, "all methods": {"on_each_member's_sign": {"agree": 3, "disagree": 0}, "on_each_pair's_order": {"agree": 3, "disagree": 0}}, "PBEsol against r²SCAN+rVV10": {"on_each_member's_sign": {"agree": 3, "disagree": 0}, "on_each_pair's_order": {"agree": 3, "disagree": 0}, "mean_difference": 0.0137, "mean_absolute_difference_as_percent_of_the_mean_size": 3.8, "mean_absolute_difference_in_changes_between_members_as_percent_of_their_mean_size": 4.2}, "RPBE against r²SCAN+rVV10": {"on_each_member's_sign": {"agree": 3, "disagree": 0}, "on_each_pair's_order": {"agree": 3, "disagree": 0}, "mean_difference": -0.0213, "mean_absolute_difference_as_percent_of_the_mean_size": 7.9, "mean_absolute_difference_in_changes_between_members_as_percent_of_their_mean_size": 8.5}}}, {"quantity": "barrier for exchange with a surface atom, in eV", "methods_and_checks": ["Plane-wave PAW in the DFT code. Sites and paths were searched on a learned potential that was corrected to each member's first method, and were converged in every semilocal one, while any hybrid's values are single points. In an exchange the adatom takes a surface atom's place, and that atom becomes the adatom. On flat faces, mostly of metals, r²SCAN+rVV10's barriers have a median error of 26% against 87 measurements, which misses our mark of 20%."], "members": [{"member": "Rh(100)", "note": "Its own record lists a doubt.", "r²SCAN+rVV10": 1.261, "PBEsol": 1.359, "RPBE": 1.088}, {"member": "Rh(110)", "note": "Its own record lists a doubt, and the adatom is only metastable on the surface. A rearranged structure has an adsorption energy of -7.71 eV in PBEsol.", "PBEsol": 0.344, "r²SCAN+rVV10": 0.217, "RPBE": 0.23}], "agreement": {"margin": 0.02, "all methods": {"on_each_member's_sign": {"agree": 2, "disagree": 0}, "on_each_pair's_order": {"agree": 1, "disagree": 0}}, "PBEsol against r²SCAN+rVV10": {"on_each_member's_sign": {"agree": 2, "disagree": 0}, "on_each_pair's_order": {"agree": 1, "disagree": 0}, "mean_difference": 0.113, "mean_absolute_difference_as_percent_of_the_mean_size": 15.2, "mean_absolute_difference_in_changes_between_members_as_percent_of_their_mean_size": 2.8}, "RPBE against r²SCAN+rVV10": {"on_each_member's_sign": {"agree": 2, "disagree": 0}, "on_each_pair's_order": {"agree": 1, "disagree": 0}, "mean_difference": -0.08, "mean_absolute_difference_as_percent_of_the_mean_size": 12.6, "mean_absolute_difference_in_changes_between_members_as_percent_of_their_mean_size": 17.8}}}, {"quantity": "adsorption energy, in eV", "methods_and_checks": ["Plane-wave PAW in the DFT code. Sites and paths were searched on a learned potential that was corrected to each member's first method, and were converged in every semilocal one, while any hybrid's values are single points. An adsorption energy is from the clean slab and the free atom, and is negative where the atom binds. Against 26 measured adsorption energies of metal atoms, nearly all on metals, r²SCAN+rVV10's median error is 26% (0.53 eV; always guessing the measured median gives 15%), and it binds too strongly in 21. That misses our mark of 10%."], "members": [{"member": "Rh(100)", "note": "Its own record lists a doubt.", "r²SCAN+rVV10": -6.698, "PBEsol": -7.509, "RPBE": -6.311}, {"member": "Rh(110)", "note": "Its own record lists a doubt, and the adatom is only metastable on the surface. A rearranged structure has an adsorption energy of -7.71 eV in PBEsol.", "PBEsol": -7.43, "r²SCAN+rVV10": -6.443, "RPBE": -6.2}, {"member": "Rh(111)", "note": "Its own record lists a doubt.", "PBEsol": -7.087, "r²SCAN+rVV10": -6.196, "RPBE": -5.911}], "agreement": {"margin": 0.02, "all methods": {"on_each_member's_sign": {"agree": 3, "disagree": 0}, "on_each_pair's_order": {"agree": 3, "disagree": 0}}, "PBEsol against r²SCAN+rVV10": {"on_each_member's_sign": {"agree": 3, "disagree": 0}, "on_each_pair's_order": {"agree": 3, "disagree": 0}, "mean_difference": -0.896, "mean_absolute_difference_as_percent_of_the_mean_size": 13.9, "mean_absolute_difference_in_changes_between_members_as_percent_of_their_mean_size": 35.1}, "RPBE against r²SCAN+rVV10": {"on_each_member's_sign": {"agree": 3, "disagree": 0}, "on_each_pair's_order": {"agree": 3, "disagree": 0}, "mean_difference": 0.305, "mean_absolute_difference_as_percent_of_the_mean_size": 4.7, "mean_absolute_difference_in_changes_between_members_as_percent_of_their_mean_size": 28.7}}}]}